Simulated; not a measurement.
{"formula": "La2Pt5Si", "space_group": "Imm2", "property": "plasma frequency and Fermi velocity", "method": {"name": "r²SCAN", "program": "The DFT code and BoltzTraP2 26.3.1", "known_error": "In our tests on 28 metals, its plasma frequencies missed the measured ones by 13% in the median and were mostly too high, most of all in the magnets Fe and FeSn, at 1.7 and 2.6 times the measured."}, "notes": ["BoltzTraP2 interpolated the bands from 206 irreducible k-points. The sums over the Fermi surface are at 300 K, without spin–orbit coupling. The plasma frequency is Drude's, unscreened. All electrons are taken to have one mean free path λ, which isn't calculated. Correlations that make electrons heavier are left out."], "structure": {"cell": {"a": 5.674, "b": 6.476, "c": 9.298}, "sites": [["La", "2a", 0, 0, 0], ["La", "2a", 0, 0, 0.4654], ["Pt", "2b", 0, 0.5, 0.0368], ["Pt", "8e", 0.2453, 0.2808, 0.2382], ["Si", "2b", 0, 0.5, 0.785]], "relaxed_in": "r²SCAN", "starting_structure": "a calculated one from the Alexandria database"}, "values": {"plasma_frequency_eV": 4.05, "rms_fermi_velocity_1e5_m_per_s": 7.42, "resistivity_times_mean_free_path_1e-16_ohm_m2": 23.0, "lowest_plasma_frequency_eV": 2.21, "highest_plasma_frequency_eV": 4.78, "resistivity_times_mean_free_path_along_best_axis_1e-16_ohm_m2": 16.7, "resistivity_times_mean_free_path_along_worst_axis_1e-16_ohm_m2": 68.0}, "ground_state": {"method": "r²SCAN", "program": "dft", "energy_above_hull_meV_per_atom": 68, "magnetic_order": "none"}, "notes_on_the_results": {"notes": ["The plasma frequency is 4.78 eV along a, 4.63 along b and 2.21 along c, with a root mean square of 4.05. On their own k-mesh, these sums have 0.24 states per eV and atom at the Fermi level.", "The resistivity times λ is 16.7 × 10⁻¹⁶ Ω m² along a, 17.9 along b and 68.0 along c, with a harmonic mean of 23.0."]}, "run_times": {"this_property": ["r²SCAN single point with band energies (8 atoms, 288 k-points, bands at 95 k-points): 30 s on 4 vCPUs (AMD EPYC).", "r²SCAN single point with band energies, 2 runs (8 atoms, 288 k-points): 19 s (bands at 206 k-points) and 24 s (bands at 320 k-points) on 16 vCPUs (AMD EPYC).", "BoltzTraP2, band interpolation and Boltzmann transport, 2 runs (8 atoms, 4 bands): 7 s (95 irreducible k-points) and 7 s (206 irreducible k-points) on 4 vCPUs (Intel Xeon).", "Together these used 14 vCPU-minutes."]}}